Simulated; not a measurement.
{"formula": "Cs3AsS4", "space_group": "Pnma", "property": "point defect", "of": {"defect": "F on S's site", "site": ["S", "4c", 0.2129, 0.25, 0.746]}, "method": {"name": "HSE06 supercell at one k-point, with the atoms held where r²SCAN+rVV10 left them after a search in PBEsol, and corrected for its size", "program": "VASP 6.6.1, with our DFT code for the band gap and the permittivities, and pydefect 0.10.1 for the correction"}, "notes": ["Only the nearest neighbours are listed, so longer bonds may be left out.", "The remaining notes are on the crystal's structure and ground state.", "The gap in r²SCAN+rVV10 is typically 20 to 30% too narrow, by our tests."], "caution": "Some of these results are doubtful; see the notes after them.", "values": {"host_band_gap_eV": 3.47, "stable_charges": [1, -1], "transition_levels": [{"charges": "+1/-1", "above_valence_band_eV": 1.89, "below_conduction_band_eV": 1.59}]}, "structure": {"cell": {"a": 9.691, "b": 11.579, "c": 9.68}, "sites": [["Cs", "4c", 0.1577, 0.25, 0.0938], ["Cs", "8d", 0.0373, 0.5391, 0.2956], ["As", "4c", 0.2255, 0.25, 0.522], ["S", "4c", 0.018, 0.25, 0.4343], ["S", "4c", 0.2129, 0.25, 0.746], ["S", "8d", 0.1682, 0.5948, 0.9551]], "relaxed_in": "r²SCAN+rVV10", "starting_structure": "a calculated one from the Alexandria database"}, "ground_state": {"method": "r²SCAN+rVV10", "program": "our DFT code", "energy_above_hull_meV_per_atom": 0, "magnetic_order": "none"}, "notes_on_the_results": {"notes": ["Charges from +1 to −1 were calculated, in a supercell of 64 atoms whose images lie 13.7 Å apart. There, at one mean-value k-point, away from Γ, VASP relaxed twelve defect structures with PBEsol, and then, with r²SCAN+rVV10, the best at each charge that the defect held. A relaxation stops, often at its first step in the second functional, once it is predicted to gain under 4 meV more in the first or 8 meV in the second, and that gain is counted. One that runs out of steps may have up to 50 meV left. The size correction (after Kumagai and Oba) uses a static permittivity of 6.5 to 8.5 by axis. Of three sites it is on the one that is lowest at a charge of +1, by 0.15 and 0.17 eV in PBEsol. Its other charges were started only there, and on another site its levels may differ.", "VASP then ran HSE06 on three of the defect's structures and on the perfect cell, with the atoms held. Those are the states that were stable in r²SCAN or might become so, and the hybrid hasn't tested any other charge. The valence-band top is the perfect cell's highest level, moved by r²SCAN's step from its k-point to the true top, and the gap of 3.5 eV is HSE06's by our DFT code.", "As the Fermi level rises through the gap, the defect's charge goes from +1 to −1. (+1/−1) lies 1.89 eV above the valence-band top and 1.59 eV below the conduction-band bottom. It takes more than one electron at once (negative U), and there the charge 0 lies 0.14 eV higher.", "Counting from the valence-band top, the study from r²SCAN+rVV10's energies, in the same gap, has (+1/−1) at 1.78 eV.", "At a charge of +1, it has 1 As at 1.86 Å, where S had 1 As at 2.17 Å, and lies 0.5 Å off the site. At a charge of −1, it has 5 Cs at 2.70 to 3.10 Å and 1 As at 3.13 Å, where S had 1 As at 2.17 Å, and lies 0.9 Å off the site.", "HSE06 often makes so wide a gap too narrow, by a few tenths of an eV or, in the widest, by over 2 eV, so levels may lie further from one edge or both than is given, and one just inside the true gap may be missed."], "on_the_method": {"known_error": "Twenty donors' levels were 0.13 eV from measured ones on average, but the eight deeper than 0.1 eV were 0.3 off and the worst 1.2."}}, "run_times": {"this_property": ["Our DFT code, r²SCAN single point (32 atoms, 8 k-points): 21 s on 4 vCPUs (Intel Xeon).", "Our DFT code, r²SCAN single point (32 atoms, 36 k-points): 8 s on 16 vCPUs (AMD EPYC).", "Our DFT code, r²SCAN single point with band energies, 3 runs (32 atoms): from 9 s (3×3×3 k-mesh, bands at 4 k-points) to 41 s (8 k-points, bands at 46 k-points) on 16 vCPUs, summing to 64 s.", "Our DFT code, HSE06 single point (32 atoms, 4 k-points): 92 s on 32 vCPUs (Intel Xeon).", "Our DFT code, r²SCAN DFPT Γ-point phonons, permittivity and Born charges with their ground state (32 atoms, 3×3×3 k-mesh, further k-points of its own for the field's response): 3.9 min on 16 vCPUs (Intel Xeon).", "pydefect, finite-size charge corrections, 13 runs: 2 to 3 s each on 4 vCPUs (AMD EPYC), summing to 37 s.", "Its runs, timed or not, include those on the perfect crystal, and the semilocal search for the defect's structures."]}}